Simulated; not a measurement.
{"formula": "Fe3Ni2Rh3", "space_group": "Immm", "property": "magnetic ground state among collinear orders", "method": {"name": "r²SCAN", "program": "dft", "known_error": "On metals of V to Ni other than oxides and halides in our tests, it told rightly whether a magnet has a net moment or is an antiferromagnet in 82 of 96, made strong magnets' net moments 14% too large on average, and gave moments to 13 of 22 that have no magnetic order. Its competing phases and elements may have used any of our builds. Put on one zero, their energies agreed within 0.13 meV per atom in nine of ten, but about one magnetic run in fifty ended in another state."}, "notes": ["The moments are spins alone, and a site's is that within a sphere whose radius is about 0.4 of its atom's shortest bond.", "A label such as Fe1 counts that element's sites, in the structure's order.", "Moments that are too large can reverse the polarisation's sign, as they do in iron.", "r²SCAN puts the magnetic metals Cr, Fe and Co too low in energy beside many of their compounds, so one that has been made can seem unstable, most of all where that element is among its competing phases.", "In our tests r²SCAN made most magnetic metals' net moments too large, a few by over half. A weak moment can be several times too large, and even a large one may not be real."], "caution": "Some of these results are doubtful; see the notes after them.", "values": {"magnetic_order": "ferromagnetic", "kind_of_order_is_decided_in_this_method": true, "net_moment_μB_per_formula_unit": 14.46, "magnetisation_T": 1.66, "site_moments_μB": {"Fe1": 3.42, "Fe2": 3.3, "Ni": 0.9, "Rh1": 1.08, "Rh2": 1.02}, "spin_polarisation_at_fermi_level_percent": -39, "list_of_orders": [{"order": "parallel spins", "energy_meV_per_magnetic_atom": 0}, {"order": "spins opposed in none of the Fe1–Fe2 pairs at 2.98 Å, none of the Fe1–Fe1 pairs at 3.05 Å, all of the Fe2–Fe2 pairs at 4.58 Å and all of the Fe1–Fe2 pairs at 6.15 Å", "energy_meV_per_magnetic_atom": 78}, {"order": "spins opposed in half of the Fe1–Fe2 pairs at 2.98 Å, none of the Fe1–Fe1 pairs at 3.05 Å, none of the Fe2–Fe2 pairs at 4.58 Å and half of the Fe1–Fe2 pairs at 6.15 Å", "energy_meV_per_magnetic_atom": 104}, {"order": "spins opposed in all of the Fe1–Fe2 pairs at 2.98 Å, none of the Fe1–Fe1 pairs at 3.05 Å, none of the Fe2–Fe2 pairs at 4.58 Å and all of the Fe1–Fe2 pairs at 6.15 Å", "energy_meV_per_magnetic_atom": 155}]}, "structure": {"cell": {"a": 3.052, "b": 4.107, "c": 16.224}, "sites": [["Fe", "2a", 0, 0, 0], ["Fe", "4j", 0.5, 0, 0.3669], ["Ni", "4i", 0, 0, 0.2565], ["Rh", "2c", 0.5, 0.5, 0], ["Rh", "4j", 0.5, 0, 0.1276]], "relaxed_in": "r²SCAN", "starting_structure": "a calculated one from the Alexandria database"}, "ground_state": {"method": "r²SCAN", "program": "dft", "energy_above_hull_meV_per_atom": 38}, "notes_on_the_results": {"notes": ["By their coarse meshes of k-points, the list's energies can be several meV off.", "The polarisation is averaged over about 0.1 eV, and is negative since it favours the minority spin.", "The crystal's relaxation moved far from the starting structure.", "This is the lowest state found from 19 collinear starts. The list's distances and energies, per Fe or Ni atom, are from rougher runs with fewer k-points, on the structure relaxed from parallel spins. With the two compared states relaxed and with the full k-points, the best other state lies 76 meV per Fe or Ni atom higher. The list leaves out further states, from +106 up.", "The ground state leaves out spin–orbit coupling, which is strong on Rh, and can change or remove the moments, and with them the order and any gap."]}}